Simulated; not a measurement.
{"formula": "TmPO4", "space_group": "I4_1/amd", "property": "the electronic and static permittivities, Born charges and optical vibrations at Γ", "method": {"name": "the dielectric response, starting from the crystal as relaxed in r²SCAN+D4", "program": "our DFT code", "run_in": "r²SCAN+D4", "as_run": ["Our DFT code calculated the response to a field by perturbation theory in r²SCAN, and the vibrations at Γ from displacements in r²SCAN+D4, for the relaxed crystal."], "by_quantity": ["birefringence: r²SCAN, of the electrons alone, at long wavelengths; in size", "electronic permittivity: r²SCAN", "refractive index: r²SCAN, of the electrons alone, at long wavelengths"], "in_general": "Perturbation theory gives the electronic permittivity and, except in most magnets, the Born charges. Where it can't take the ground state's functional, another stands in. Harmonic vibrations give the ions' part. Against measurements, r²SCAN's electronic permittivity was typically 5% off (HSE06's 2%), at worst 31% high or 66% low, and the top frequency 3%. Across 120 crystals, r²SCAN's static permittivity was typically 4% off below 20, and 21% above. Our DFT code gives the electrons' response and force constants. A repeat uses VASP. Our own scripts take slopes where runs give only forces or Berry phases, impose symmetry and sum rules, find the modes, and apply Gonze and Lee's formulas.", "caveats": ["Our PAW files hold the 4f electrons of Tm in the core, as those of a trivalent ion, so its 4f moments and levels are left out unless a method treats that shell by name."]}, "notes": ["Our DFT code calculated the response to a field by perturbation theory in r²SCAN, and the vibrations at Γ from displacements in r²SCAN+D4, for the relaxed crystal."], "values": {"electronic_permittivity": "3.12 (in r²SCAN)", "static_permittivity": 8.4, "refractive_index": "1.766 (in r²SCAN)", "birefringence": "0.092 (in r²SCAN)", "lowest_optical_vibration_at_Γ_in_cm⁻¹": 117, "highest_vibration_at_Γ_without_the_longitudinal_shift_in_cm⁻¹": 1075, "highest_vibration_at_Γ_with_the_longitudinal_shift_in_cm⁻¹": 1200}, "structure": {"origin_choice": 2, "cell": {"a": 6.782, "c": 5.938}, "sites": [["Tm", "4a", 0, 0.75, 0.125], ["P", "4b", 0, 0.25, 0.375], ["O", "16h", 0, 0.0731, 0.2128]], "relaxed_in": "r²SCAN+D4", "starting_structure": "a measured one from the Crystallography Open Database"}, "notes_on_the_results": {"notes": ["Electronic permittivity ε∞, with the ions held: 3.01 in the plane of a and b and 3.34 along c, with a mean of 3.12. Well below the gap and above the vibrations, the mean gives a refractive index of 1.766, and the birefringence is 0.092, with the higher index for a field along c.", "Born charges in e, as means over directions: Tm +3.90, P +3.72 (principal values +3.41, +3.41 and +4.35), O −1.90 (principal values −2.88, −1.78 and −1.05).", "Static permittivity, with the ions free and the cell held: 7.95 in the plane of a and b and 9.23 along c, with a mean of 8.37. Of the 5.25 that the ions add to the mean, 2.45 comes from the vibration at 207 cm⁻¹ (kinetic energy 49% O, 34% Tm and 17% P), 1.58 from that at 268 cm⁻¹ (55% O, 35% Tm and 10% P) and 0.53 from that at 1000 cm⁻¹ (59% O and 41% P). The polar vibrations' mean frequency, weighted by what each adds and taken over inverse squares, is 253 cm⁻¹.", "Optical vibrations at Γ, without the longitudinal shift, run from 117 to 1075 cm⁻¹, and number 33. The lowest one's kinetic energy is 100% O, and the highest one's 61% O and 39% P. With the field that a long polar wave brings, the highest frequency in any direction is 1200 cm⁻¹, and that vibration's kinetic energy is 53% O and 47% P."]}, "run_times": {"this_calculation": ["Our DFT code, r²SCAN+D4 finite-difference Γ-point phonons with their ground state (12 atoms, 4×4×4 k-mesh): 31 s on 16 vCPUs (AMD EPYC).", "Our DFT code, r²SCAN DFPT permittivity and Born charges with their ground state (12 atoms, 4×4×4 k-mesh): 44 s on 4 vCPUs (AMD EPYC).", "Together these used 11 vCPU-minutes."]}}